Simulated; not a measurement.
{"material": "amorphous Zn₀.₆Hf₀.₄O₁.₄ on Si", "family": "amorphous insulators on silicon, germanium and other cubic channels", "design": {"channel": "Si", "host": "Zn", "guest": "Hf", "share": 0.4, "nitrogen": 0}, "what": "one periodic stack of amorphous Zn₀.₆Hf₀.₄O₁.₄ and Si(001), with two interfaces", "formula": "Hf22Zn33O93Si88", "method": "A stack is periodic, with two abrupt interfaces on Si(001), and has no native oxide, interlayer, hydrogen or fixed charge. The insulator has just enough extra anions to take the electrons of the faces' cut bonds. The insulator was melted and quenched between the faces by the learned potential PET-MAD, with every mass set to 25 u, under restraints that keep the channel whole, its back bonds free of anions, the anions apart and the film unpolarised. Then r²SCAN relaxed it for up to about eight steps at one k-point, with the channel's inner planes held, and lined up the two sides by the potentials at their atoms. The insulator's edges are medians over 6 cells of the glass alone, which PET-MAD quenched and r²SCAN relaxed. They are from PBE0 with 1/ε∞ of exact exchange, in one snapshot of PET-MAD's zero-point and 300 K vibrations. The channel's edges are HSE06's at r²SCAN's lattice, with the valence edge raised as spin–orbit coupling raises r²SCAN's. The code is our DFT code, but for the channel's lattice and spin–orbit shift and the glass's ε∞, which are VASP's.", "check_against_measurements": {"summary": "This method failed its check, against internal photoemission from one group on 12 channels and photoemission from seven groups on silicon. Between channels, a change in the insulator's conduction edge over the channel's valence edge was 0.68 eV off (root mean square), where 0.5 was allowed and predicting no change gives 0.70. A change of insulator was 0.69 eV off for electrons, against 0.64, and 0.87 for holes, against 0.92. Without silica, both were about twice as far off as predicting no change. Against internal photoemission, the conduction edges of insulators other than silica lay 0.5 eV too low on silicon, on average, and 0.5 eV too high on germanium. Barriers for holes were 0.7 eV too high on average, and Al₂O₃'s and HfO₂'s on silicon 0.9 to 2.3 eV too high. Nine of the alloy channels weren't compared, SiGe among them. The channel's gap, which the barrier for electrons subtracts, is unchecked, as are the density, the permittivity and the bonds.", "properties": {}}, "caveats": ["The potential feels no long-range field, and it sets where the ions near the interface end up, and so the interface's dipole. Melting eight pairs again in r²SCAN moved their mean barriers by up to 0.7 eV, and the standard errors leave that out.", "A stack has a gap if r²SCAN gives it over 0.3 eV at its one k-point. The others are averaged in, and the mean is unsound if they are the majority.", "By our own rule, a cell is partly crystallised if its cations' strongest Bragg peak is over half a perfect crystal's. Glassy ones have 0.15 to 0.4 of it, and some lie between.", "The hybrid's gaps of these glasses can miss those of real films by about 2 eV either way. Silica's is 9.9 eV against a measured 8.9 (Afanas'ev and Stesmans, 2000)."], "this_stack": {"electron_barrier_ev": 0.069, "hole_barrier_ev": 3.432, "r2scan_gap_at_one_k_point_ev": 0.643}, "mean_of_all_stacks": {"electron_barrier_ev": 0.155, "hole_barrier_ev": 3.345, "percent_with_a_gap": 100.0}, "partly_crystallised": false, "strongest_bragg_peak_of_the_cations": 0.238, "mean_atom_of_the_channel_faces": {"bonds_to_insulator_anions": 2.0, "bonds_to_insulator_cations": 0.0, "bonds_along_the_face": 0.0, "share_with_under_four_bonds": 0.0}, "largest_force_left_ev_angstrom": 0.322, "quench_ps": 15.0, "structure_from_learned_potential": {"lattice_angstrom": [[10.88, 0.0, 0.0], [0.0, 10.88, 0.0], [0.0, 0.0, 31.989]], "sites_fractional": [["Si", 0.0188, 0.0343, 0.4296], ["Si", 0.2348, 0.2286, 0.423], ["Si", 0.9875, 0.4605, 0.4245], ["Si", 0.277, 0.7629, 0.4258], ["Si", 0.4824, 0.9703, 0.4319], ["Si", 0.7722, 0.2655, 0.4289], ["Si", 0.521, 0.5377, 0.432], ["Si", 0.7547, 0.7133, 0.4274], ["Si", 0.1284, 0.3659, 0.3798], ["Si", 0.3806, 0.1143, 0.3852], ["Si", 0.1225, 0.875, 0.3881], ["Si", 0.3857, 0.6291, 0.3817], ["Si", 0.621, 0.3773, 0.3895], ["Si", 0.8764, 0.1281, 0.3833], ["Si", 0.6353, 0.8691, 0.3888], ["Si", 0.8808, 0.6072, 0.3814], ["Si", 0.9984, 0.248, 0.3385], ["Si", 0.248, 0.9971, 0.3419], ["Si", 0.0007, 0.7492, 0.3424], ["Si", 0.2533, 0.5021, 0.3409], ["Si", 0.5007, 0.2498, 0.3435], ["Si", 0.7498, 0.9983, 0.3426], ["Si", 0.508, 0.7559, 0.3405], ["Si", 0.7446, 0.4925, 0.3408], ["Si", 0.125, 0.125, 0.2976], ["Si", 0.375, 0.375, 0.2976], ["Si", 0.125, 0.625, 0.2976], ["Si", 0.375, 0.875, 0.2976], ["Si", 0.625, 0.125, 0.2976], ["Si", 0.875, 0.375, 0.2976], ["Si", 0.625, 0.625, 0.2976], ["Si", 0.875, 0.875, 0.2976], ["Si", 0.0, 0.0, 0.2551], ["Si", 0.25, 0.25, 0.2551], ["Si", 0.0, 0.5, 0.2551], ["Si", 0.25, 0.75, 0.2551], ["Si", 0.5, 0.0, 0.2551], ["Si", 0.75, 0.25, 0.2551], ["Si", 0.5, 0.5, 0.2551], ["Si", 0.75, 0.75, 0.2551], ["Si", 0.125, 0.375, 0.2126], ["Si", 0.375, 0.125, 0.2126], ["Si", 0.125, 0.875, 0.2126], ["Si", 0.375, 0.625, 0.2126], ["Si", 0.625, 0.375, 0.2126], ["Si", 0.875, 0.125, 0.2126], ["Si", 0.625, 0.875, 0.2126], ["Si", 0.875, 0.625, 0.2126], ["Si", 0.0, 0.25, 0.1701], ["Si", 0.25, 0.0, 0.1701], ["Si", 0.0, 0.75, 0.1701], ["Si", 0.25, 0.5, 0.1701], ["Si", 0.5, 0.25, 0.1701], ["Si", 0.75, 0.0, 0.1701], ["Si", 0.5, 0.75, 0.1701], ["Si", 0.75, 0.5, 0.1701], ["Si", 0.125, 0.125, 0.1275], ["Si", 0.375, 0.375, 0.1275], ["Si", 0.125, 0.625, 0.1275], ["Si", 0.375, 0.875, 0.1275], ["Si", 0.625, 0.125, 0.1275], ["Si", 0.875, 0.375, 0.1275], ["Si", 0.625, 0.625, 0.1275], ["Si", 0.875, 0.875, 0.1275], ["Si", 0.9921, 0.0049, 0.086], ["Si", 0.2497, 0.2553, 0.0852], ["Si", 0.9963, 0.5035, 0.083], ["Si", 0.251, 0.7526, 0.0857], ["Si", 0.4969, 0.9984, 0.0854], ["Si", 0.7458, 0.2591, 0.0862], ["Si", 0.4991, 0.5003, 0.0835], ["Si", 0.7503, 0.7518, 0.0828], ["Si", 0.1303, 0.3836, 0.0416], ["Si", 0.3728, 0.1253, 0.044], ["Si", 0.1229, 0.8812, 0.0464], ["Si", 0.3759, 0.6314, 0.0419], ["Si", 0.6311, 0.3811, 0.0397], ["Si", 0.8716, 0.1404, 0.0448], ["Si", 0.6211, 0.8797, 0.0411], ["Si", 0.8723, 0.627, 0.0371], ["Si", 0.015, 0.246, 0.0018], ["Si", 0.216, 0.0311, 0.0043], ["Si", 0.0263, 0.741, 0.0021], ["Si", 0.2325, 0.5322, 0.9983], ["Si", 0.517, 0.2317, 0.0039], ["Si", 0.7252, 0.037, 0.0048], ["Si", 0.5174, 0.7333, 0.9982], ["Si", 0.7286, 0.5239, 0.9906], ["O", 0.126, 0.635, 0.9881], ["Zn", 0.7269, 0.1414, 0.6005], ["Zn", 0.6144, 0.1492, 0.9123], ["O", 0.9673, 0.3142, 0.9616], ["Hf", 0.2483, 0.7823, 0.8332], ["O", 0.4368, 0.5298, 0.7149], ["O", 0.2744, 0.1421, 0.5594], ["O", 0.8014, 0.9834, 0.9665], ["O", 0.4764, 0.8283, 0.7265], ["O", 0.5091, 0.9906, 0.6446], ["O", 0.0221, 0.4688, 0.8761], ["O", 0.2191, 0.6744, 0.5829], ["Hf", 0.9207, 0.1922, 0.6751], ["O", 0.297, 0.6995, 0.7773], ["O", 0.7717, 0.2603, 0.6464], ["O", 0.5914, 0.749, 0.5815], ["O", 0.9569, 0.5982, 0.7477], ["O", 0.8393, 0.2191, 0.561], ["Zn", 0.3198, 0.2676, 0.5193], ["O", 0.9974, 0.1968, 0.8542], ["Zn", 0.5735, 0.5039, 0.7532], ["O", 0.7503, 0.985, 0.8813], ["O", 0.8188, 0.5594, 0.6659], ["O", 0.2172, 0.4138, 0.7896], ["O", 0.5821, 0.0465, 0.7222], ["O", 0.7595, 0.8663, 0.7302], ["Hf", 0.3455, 0.2673, 0.7676], ["Hf", 0.6483, 0.2012, 0.7496], ["O", 0.6778, 0.7459, 0.6667], ["O", 0.0739, 0.9081, 0.7722], ["Zn", 0.3428, 0.5348, 0.8059], ["Zn", 0.172, 0.8453, 0.5638], ["O", 0.5852, 0.0716, 0.5666], ["O", 0.4912, 0.0255, 0.8926], ["Zn", 0.6423, 0.904, 0.5589], ["O", 0.4714, 0.41, 0.7944], ["O", 0.7288, 0.4726, 0.8409], ["Hf", 0.1195, 0.3215, 0.8392], ["Zn", 0.5809, 0.1606, 0.5038], ["Hf", 0.4062, 0.3842, 0.9139], ["O", 0.2246, 0.3092, 0.7196], ["Zn", 0.394, 0.9257, 0.9282], ["O", 0.5851, 0.4808, 0.6439], ["Hf", 0.692, 0.6019, 0.8864], ["Zn", 0.736, 0.4069, 0.6763], ["O", 0.4833, 0.2717, 0.7133], ["O", 0.1123, 0.1335, 0.9924], ["Hf", 0.3548, 0.7002, 0.7106], ["O", 0.4627, 0.7773, 0.9532], ["O", 0.7611, 0.2317, 0.8946], ["Zn", 0.4257, 0.6805, 0.9004], ["Hf", 0.715, 0.6322, 0.6167], ["O", 0.3312, 0.0819, 0.7408], ["Zn", 0.6933, 0.7523, 0.8006], ["O", 0.7046, 0.379, 0.7376], ["Zn", 0.8834, 0.3786, 0.5755], ["Hf", 0.088, 0.4368, 0.7396], ["Zn", 0.1328, 0.891, 0.9227], ["O", 0.9879, 0.4024, 0.7952], ["O", 0.7326, 0.1998, 0.473], ["O", 0.4964, 0.2636, 0.8771], ["Zn", 0.9541, 0.5754, 0.8319], ["O", 0.271, 0.41, 0.6398], ["O", 0.4465, 0.2887, 0.9639], ["O", 0.8685, 0.9897, 0.8039], ["O", 0.4393, 0.5151, 0.4724], ["O", 0.4203, 0.5327, 0.5803], ["O", 0.0691, 0.9343, 0.6071], ["Hf", 0.4063, 0.7227, 0.5923], ["O", 0.1317, 0.1294, 0.4403], ["Zn", 0.1405, 0.1018, 0.5965], ["Zn", 0.4206, 0.0995, 0.687], ["O", 0.8146, 0.129, 0.7282], ["Zn", 0.8943, 0.8668, 0.5043], ["Zn", 0.4002, 0.1192, 0.8477], ["Hf", 0.4708, 0.9606, 0.7701], ["Hf", 0.9068, 0.9689, 0.7432], ["Hf", 0.0944, 0.7271, 0.7484], ["O", 0.3936, 0.705, 0.6506], ["O", 0.5018, 0.1541, 0.7903], ["O", 0.484, 0.272, 0.6176], ["Hf", 0.8134, 0.6837, 0.7126], ["O", 0.6407, 0.6262, 0.4447], ["O", 0.2603, 0.1989, 0.819], ["O", 0.5283, 0.0183, 0.4766], ["O", 0.3763, 0.8662, 0.442], ["O", 0.1813, 0.5863, 0.7176], ["O", 0.2821, 0.5027, 0.9504], ["O", 0.2864, 0.3061, 0.4621], ["Hf", 0.8342, 0.1251, 0.8476], ["O", 0.5225, 0.5203, 0.9036], ["O", 0.8566, 0.7423, 0.4647], ["O", 0.3462, 0.8974, 0.578], ["O", 0.3463, 0.9316, 0.8163], ["O", 0.5701, 0.727, 0.8643], ["O", 0.7223, 0.4789, 0.5768], ["O", 0.611, 0.9059, 0.8039], ["Hf", 0.4376, 0.3992, 0.6685], ["Hf", 0.4136, 0.0768, 0.5955], ["O", 0.2527, 0.9735, 0.9594], ["Hf", 0.6497, 0.9243, 0.6781], ["O", 0.0599, 0.5117, 0.4655], ["O", 0.9732, 0.3399, 0.7043], ["O", 0.9679, 0.8028, 0.7058], ["Zn", 0.5955, 0.9039, 0.8639], ["O", 0.8273, 0.7048, 0.8402], ["O", 0.0368, 0.7751, 0.5297], ["Zn", 0.8119, 0.4034, 0.7891], ["O", 0.0006, 0.9149, 0.8834], ["Zn", 0.1826, 0.0012, 0.7361], ["O", 0.8819, 0.3642, 0.4418], ["O", 0.7347, 0.2313, 0.8065], ["O", 0.2233, 0.6887, 0.4662], ["Zn", 0.1929, 0.2567, 0.6626], ["O", 0.6181, 0.1311, 0.9819], ["O", 0.2469, 0.3595, 0.8839], ["O", 0.2982, 0.6121, 0.8598], ["O", 0.8566, 0.7315, 0.5987], ["O", 0.033, 0.047, 0.7005], ["O", 0.0002, 0.8139, 0.9585], ["O", 0.2908, 0.1124, 0.6447], ["O", 0.7628, 0.7276, 0.9243], ["O", 0.2749, 0.8236, 0.8937], ["O", 0.9531, 0.0144, 0.4755], ["O", 0.8077, 0.9562, 0.5466], ["Zn", 0.2611, 0.4973, 0.4767], ["O", 0.0479, 0.2133, 0.6301], ["Zn", 0.868, 0.3578, 0.9167], ["Zn", 0.9845, 0.6516, 0.5686], ["O", 0.236, 0.4213, 0.5331], ["O", 0.0201, 0.4879, 0.5843], ["O", 0.6949, 0.6307, 0.7574], ["Hf", 0.2103, 0.4919, 0.5863], ["Hf", 0.853, 0.8775, 0.9208], ["Zn", 0.8879, 0.9102, 0.6], ["Zn", 0.09, 0.8932, 0.6651], ["Zn", 0.8522, 0.1228, 0.5118], ["Hf", 0.548, 0.4016, 0.5772], ["O", 0.787, 0.0017, 0.6428], ["O", 0.6148, 0.6224, 0.9892], ["O", 0.2108, 0.8302, 0.7055], ["O", 0.7581, 0.4871, 0.9416], ["Zn", 0.9507, 0.8471, 0.83], ["O", 0.0777, 0.7135, 0.8169], ["Zn", 0.0462, 0.6836, 0.4764], ["Zn", 0.6018, 0.3453, 0.8376], ["Zn", 0.1721, 0.5257, 0.9005], ["O", 0.501, 0.2949, 0.5302]]}, "structure_after_r2scan": {"lattice_angstrom": [[10.88, 0.0, 0.0], [0.0, 10.88, 0.0], [0.0, 0.0, 31.989]], "sites_fractional": [["Si", 0.0152, 0.0364, 0.4278], ["Si", 0.2318, 0.2286, 0.4207], ["Si", 0.9836, 0.4592, 0.4225], ["Si", 0.2731, 0.7653, 0.4249], ["Si", 0.4873, 0.9625, 0.4334], ["Si", 0.7667, 0.267, 0.4256], ["Si", 0.5161, 0.5382, 0.4292], ["Si", 0.7513, 0.711, 0.4237], ["Si", 0.1267, 0.3661, 0.3783], ["Si", 0.3841, 0.1129, 0.3873], ["Si", 0.12, 0.8769, 0.3879], ["Si", 0.3811, 0.6315, 0.3808], ["Si", 0.6168, 0.3787, 0.3881], ["Si", 0.8736, 0.1287, 0.382], ["Si", 0.6349, 0.8682, 0.388], ["Si", 0.88, 0.606, 0.3794], ["Si", 0.9972, 0.2474, 0.3376], ["Si", 0.2496, 0.9978, 0.3424], ["Si", 0.0008, 0.7494, 0.3417], ["Si", 0.2524, 0.5022, 0.3401], ["Si", 0.4995, 0.248, 0.3431], ["Si", 0.7487, 0.9978, 0.3417], ["Si", 0.5065, 0.7556, 0.3399], ["Si", 0.7428, 0.4912, 0.3398], ["Si", 0.125, 0.125, 0.2976], ["Si", 0.375, 0.375, 0.2976], ["Si", 0.125, 0.625, 0.2976], ["Si", 0.375, 0.875, 0.2976], ["Si", 0.625, 0.125, 0.2976], ["Si", 0.875, 0.375, 0.2976], ["Si", 0.625, 0.625, 0.2976], ["Si", 0.875, 0.875, 0.2976], ["Si", 0.0, 0.0, 0.2551], ["Si", 0.25, 0.25, 0.2551], ["Si", 0.0, 0.5, 0.2551], ["Si", 0.25, 0.75, 0.2551], ["Si", 0.5, 0.0, 0.2551], ["Si", 0.75, 0.25, 0.2551], ["Si", 0.5, 0.5, 0.2551], ["Si", 0.75, 0.75, 0.2551], ["Si", 0.125, 0.375, 0.2126], ["Si", 0.375, 0.125, 0.2126], ["Si", 0.125, 0.875, 0.2126], ["Si", 0.375, 0.625, 0.2126], ["Si", 0.625, 0.375, 0.2126], ["Si", 0.875, 0.125, 0.2126], ["Si", 0.625, 0.875, 0.2126], ["Si", 0.875, 0.625, 0.2126], ["Si", 0.0, 0.25, 0.1701], ["Si", 0.25, 0.0, 0.1701], ["Si", 0.0, 0.75, 0.1701], ["Si", 0.25, 0.5, 0.1701], ["Si", 0.5, 0.25, 0.1701], ["Si", 0.75, 0.0, 0.1701], ["Si", 0.5, 0.75, 0.1701], ["Si", 0.75, 0.5, 0.1701], ["Si", 0.125, 0.125, 0.1275], ["Si", 0.375, 0.375, 0.1275], ["Si", 0.125, 0.625, 0.1275], ["Si", 0.375, 0.875, 0.1275], ["Si", 0.625, 0.125, 0.1275], ["Si", 0.875, 0.375, 0.1275], ["Si", 0.625, 0.625, 0.1275], ["Si", 0.875, 0.875, 0.1275], ["Si", 0.9943, 0.0024, 0.0856], ["Si", 0.2496, 0.2547, 0.0848], ["Si", 0.9961, 0.5034, 0.0832], ["Si", 0.2519, 0.7515, 0.0852], ["Si", 0.4961, 0.9992, 0.0857], ["Si", 0.7482, 0.2541, 0.0846], ["Si", 0.4983, 0.4988, 0.0839], ["Si", 0.7504, 0.7503, 0.0832], ["Si", 0.1257, 0.3804, 0.0415], ["Si", 0.3709, 0.1228, 0.0429], ["Si", 0.1239, 0.8792, 0.045], ["Si", 0.3745, 0.6258, 0.0413], ["Si", 0.6251, 0.3772, 0.0393], ["Si", 0.8706, 0.1287, 0.0424], ["Si", 0.6183, 0.876, 0.0426], ["Si", 0.8721, 0.627, 0.0367], ["Si", 0.0138, 0.2394, 0.0019], ["Si", 0.216, 0.0284, 0.0022], ["Si", 0.0257, 0.7412, 0.0004], ["Si", 0.2261, 0.5289, 0.9987], ["Si", 0.5178, 0.2227, 0.0024], ["Si", 0.7254, 0.0188, 0.0023], ["Si", 0.5158, 0.7323, 0.9994], ["Si", 0.7223, 0.5239, 0.9939], ["O", 0.1243, 0.6342, 0.9858], ["Zn", 0.7073, 0.1392, 0.5968], ["Zn", 0.5735, 0.1562, 0.9133], ["O", 0.9626, 0.3047, 0.9606], ["Hf", 0.2711, 0.7728, 0.8292], ["O", 0.4236, 0.5353, 0.7092], ["O", 0.2525, 0.145, 0.5559], ["O", 0.7803, 0.9503, 0.9619], ["O", 0.4634, 0.846, 0.7184], ["O", 0.4812, 0.0008, 0.6423], ["O", 0.0342, 0.4985, 0.8636], ["O", 0.1969, 0.6799, 0.5806], ["Hf", 0.9055, 0.2082, 0.6701], ["O", 0.3582, 0.6966, 0.7793], ["O", 0.7601, 0.2728, 0.639], ["O", 0.5663, 0.7616, 0.5759], ["O", 0.9434, 0.5971, 0.7384], ["O", 0.8157, 0.2205, 0.5566], ["Zn", 0.2999, 0.2699, 0.5165], ["O", 0.9706, 0.2109, 0.8545], ["Zn", 0.558, 0.5101, 0.7483], ["O", 0.7603, 0.9757, 0.8753], ["O", 0.7972, 0.5649, 0.6584], ["O", 0.2067, 0.4179, 0.7876], ["O", 0.5715, 0.0536, 0.7203], ["O", 0.7367, 0.8699, 0.7262], ["Hf", 0.3279, 0.2691, 0.765], ["Hf", 0.6295, 0.2131, 0.7461], ["O", 0.656, 0.7484, 0.6618], ["O", 0.0393, 0.9228, 0.7661], ["Zn", 0.341, 0.529, 0.8044], ["Zn", 0.1508, 0.8507, 0.5607], ["O", 0.562, 0.0777, 0.5638], ["O", 0.4837, 0.0213, 0.8885], ["Zn", 0.606, 0.9145, 0.5404], ["O", 0.4633, 0.4038, 0.7883], ["O", 0.7082, 0.4834, 0.8395], ["Hf", 0.1007, 0.3285, 0.8363], ["Zn", 0.5706, 0.1641, 0.5017], ["Hf", 0.3857, 0.3729, 0.9132], ["O", 0.2168, 0.3204, 0.7157], ["Zn", 0.3961, 0.9228, 0.9273], ["O", 0.5613, 0.4814, 0.639], ["Hf", 0.6765, 0.5793, 0.8915], ["Zn", 0.7106, 0.4146, 0.6704], ["O", 0.4674, 0.2735, 0.7089], ["O", 0.1149, 0.133, 0.9896], ["Hf", 0.3435, 0.706, 0.7098], ["O", 0.4547, 0.7771, 0.9554], ["O", 0.7225, 0.2291, 0.8941], ["Zn", 0.4187, 0.6748, 0.904], ["Hf", 0.6899, 0.6421, 0.6095], ["O", 0.3115, 0.0849, 0.7379], ["Zn", 0.6954, 0.7629, 0.7927], ["O", 0.6903, 0.3868, 0.7323], ["Zn", 0.8593, 0.3785, 0.5749], ["Hf", 0.0756, 0.4447, 0.738], ["Zn", 0.1393, 0.8833, 0.9198], ["O", 0.9736, 0.3852, 0.7875], ["O", 0.719, 0.1988, 0.4685], ["O", 0.4667, 0.2637, 0.8705], ["Zn", 0.9524, 0.6273, 0.839], ["O", 0.2479, 0.4202, 0.6365], ["O", 0.4562, 0.2626, 0.9571], ["O", 0.8482, 0.0257, 0.7966], ["O", 0.4343, 0.5173, 0.4699], ["O", 0.4004, 0.5421, 0.5766], ["O", 0.0427, 0.9386, 0.6035], ["Hf", 0.3836, 0.7311, 0.5899], ["O", 0.1284, 0.1306, 0.4385], ["Zn", 0.1201, 0.1036, 0.5935], ["Zn", 0.3955, 0.1042, 0.6842], ["O", 0.7952, 0.1473, 0.7218], ["Zn", 0.8797, 0.8699, 0.5008], ["Zn", 0.3786, 0.1123, 0.8433], ["Hf", 0.46, 0.9654, 0.767], ["Hf", 0.8769, 0.9839, 0.7366], ["Hf", 0.0651, 0.7383, 0.7439], ["O", 0.3735, 0.7144, 0.6487], ["O", 0.4851, 0.1533, 0.7871], ["O", 0.4583, 0.2774, 0.6127], ["Hf", 0.7937, 0.6859, 0.7055], ["O", 0.6367, 0.6263, 0.4415], ["O", 0.2367, 0.2001, 0.815], ["O", 0.5392, 0.9977, 0.4806], ["O", 0.3759, 0.864, 0.4423], ["O", 0.1786, 0.603, 0.724], ["O", 0.2731, 0.4906, 0.9511], ["O", 0.2796, 0.3108, 0.4593], ["Hf", 0.811, 0.1373, 0.8455], ["O", 0.506, 0.5063, 0.9072], ["O", 0.8517, 0.7436, 0.4611], ["O", 0.3219, 0.9046, 0.5752], ["O", 0.3304, 0.9422, 0.8127], ["O", 0.5747, 0.725, 0.8745], ["O", 0.6974, 0.4856, 0.5716], ["O", 0.5885, 0.8959, 0.8031], ["Hf", 0.4149, 0.401, 0.6647], ["Hf", 0.393, 0.0875, 0.5924], ["O", 0.2524, 0.975, 0.9562], ["Hf", 0.6166, 0.9241, 0.675], ["O", 0.0541, 0.5131, 0.4634], ["O", 0.9747, 0.3518, 0.6966], ["O", 0.9431, 0.8095, 0.699], ["Zn", 0.5989, 0.8994, 0.8636], ["O", 0.8566, 0.7488, 0.8157], ["O", 0.0214, 0.7789, 0.5258], ["Zn", 0.7999, 0.4161, 0.7878], ["O", 0.0085, 0.9107, 0.8799], ["Zn", 0.16, 0.0099, 0.7326], ["O", 0.8766, 0.3639, 0.4395], ["O", 0.7127, 0.2471, 0.8042], ["O", 0.2159, 0.6915, 0.4647], ["Zn", 0.1687, 0.268, 0.6589], ["O", 0.6214, 0.1216, 0.9826], ["O", 0.2242, 0.3528, 0.8837], ["O", 0.3051, 0.6005, 0.8596], ["O", 0.834, 0.736, 0.5924], ["O", 0.0102, 0.0556, 0.6947], ["O", 0.0021, 0.8145, 0.9562], ["O", 0.2659, 0.1227, 0.6416], ["O", 0.8144, 0.694, 0.9041], ["O", 0.2832, 0.8161, 0.8913], ["O", 0.9468, 0.0173, 0.4734], ["O", 0.782, 0.9584, 0.5402], ["Zn", 0.2556, 0.5013, 0.474], ["O", 0.0276, 0.2219, 0.6237], ["Zn", 0.8223, 0.3155, 0.9309], ["Zn", 0.9656, 0.6557, 0.5644], ["O", 0.2206, 0.4259, 0.5303], ["O", 0.9977, 0.4909, 0.5796], ["O", 0.6812, 0.6337, 0.7519], ["Hf", 0.1868, 0.4977, 0.5826], ["Hf", 0.86, 0.8641, 0.9146], ["Zn", 0.8567, 0.916, 0.5953], ["Zn", 0.0668, 0.9004, 0.6615], ["Zn", 0.8391, 0.1237, 0.5081], ["Hf", 0.5246, 0.4087, 0.5723], ["O", 0.7558, 0.0019, 0.6389], ["O", 0.6227, 0.6343, 0.9835], ["O", 0.1913, 0.8362, 0.7051], ["O", 0.7459, 0.4747, 0.9453], ["Zn", 0.9627, 0.896, 0.8224], ["O", 0.1071, 0.7274, 0.8079], ["Zn", 0.0366, 0.686, 0.4725], ["Zn", 0.5812, 0.3478, 0.8346], ["Zn", 0.1725, 0.5274, 0.8981], ["O", 0.4833, 0.2967, 0.5262]]}, "definitions": "The barrier for holes is the channel's valence edge less the insulator's, and that for electrons is the insulator's conduction edge less the channel's. By our own rule, the glass's valence edge passes over one filled level for every 20 anions, which in oxides usually puts it 0.2 to 0.7 eV under the highest, and with nitrogen can put it further. Its conduction edge passes over up to as many empty levels that are spread over fewer than ten atoms.", "run_times": ["r²SCAN and HSE06 on the channel's crystal in our DFT code (8 atoms): 26 s on 16 vCPUs (Intel Xeon).", "melt, quench and vibrations of the glass with PET-MAD, 6 runs (120 atoms): 1,424 to 3,411 s each on 4 vCPUs (AMD EPYC, Intel Xeon).", "r²SCAN relaxation of the glass in our DFT code, 6 runs (120 atoms): 256 to 557 s each on 16 vCPUs (AMD EPYC, Intel Xeon).", "levels of the glass in our DFT code, once with HSE06 and twice with dielectric-dependent PBE0, 6 runs (120 atoms): 662 to 1,218 s each on 16 vCPUs (AMD EPYC, Intel Xeon).", "melt and quench of the insulator on the channel with PET-MAD, 10 runs (236 atoms): 957 to 4,387 s each on 16 vCPUs (AMD EPYC, Intel Xeon).", "r²SCAN relaxation of the stack in our DFT code, 10 runs (236 atoms): 171 to 645 s each on 16 vCPUs (AMD EPYC, Intel Xeon)."]}